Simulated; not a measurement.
{"formula": "NiTi4(PO4)6", "space_group": "R-3", "property": "dielectric response", "method": {"name": "r²SCAN+U (U = 2.4 eV on Ni and 1.4 eV on Ti) finite displacements for the vibrations and the Born charges, by forces and Berry phases, and HSE06 perturbation theory for the electronic permittivity, at 0 K, in its magnetic order", "program": "dft", "known_error": "In our tests of this method on magnetic insulators in which HSE06 gave a value, most of them with a U, the electronic permittivity was typically 5% from the measured one (12 crystals, whose mean errors reached 10%), and the static one typically 7% (15, many measured at room temperature, whose mean errors reached 21%)."}, "notes": ["Perturbation theory here doesn't take r²SCAN with spin, so the electronic permittivity is HSE06's, on the same structure.", "The indices and the reflectance, at normal incidence, hold well below the gap and above the vibrations, and the polarisability is by Clausius and Mossotti's relation. A single permittivity is a mean over directions, and the single index and the reflectance follow from the mean electronic permittivity. The principal indices are listed lowest first, and the birefringence is their spread.", "Tensors have x along a and y in the plane of a and b, and a Born tensor is that of the atom at its site's listed position, with a row for each direction of the field. An element's sites are numbered in the structure's order.", "The listed frequencies are harmonic, at Γ and transverse, with each degenerate set given once. Stability away from Γ wasn't calculated.", "The remaining notes are on the crystal's structure and ground state.", "In our tests on oxides of divalent Mn or Ni, the gap in r²SCAN with a U was mostly too narrow, by up to 1.8 eV.", "r²SCAN+U can choose the wrong magnetic order, or give one to a crystal that really has none."], "caution": "The crystal's structure or ground state is in some doubt; see the notes after the results.", "structure": {"cell": {"a": 8.578, "c": 20.483}, "sites": [["Ni", "3a", 0, 0, 0], ["Ti", "6c", 0, 0, 0.1456], ["Ti", "6c", 0, 0, 0.3692], ["P", "18f", 0.0084, 0.2927, 0.7458], ["O", "18f", 0.0072, 0.1901, 0.6859], ["O", "18f", 0.0136, 0.1931, 0.8079], ["O", "18f", 0.0298, 0.8454, 0.9246], ["O", "18f", 0.0189, 0.1958, 0.4196]], "relaxed_in": "r²SCAN+U (U = 2.4 eV on Ni and 1.4 eV on Ti)", "starting_structure": "a calculated one from the Open Quantum Materials Database"}, "values": {"static_permittivity": 11.6, "electronic_permittivity": 3.37, "ionic_permittivity": 8.25, "refractive_index": 1.84, "principal_refractive_indices": [1.814, 1.848, 1.848], "birefringence": 0.034, "reflectance_below_the_gap": 0.087, "electronic_polarisability_Å3_per_formula_unit": 45.9, "static_permittivity_tensor": [[12.2, 0, 0], [0, 12.2, 0], [0, 0, 10.4]], "electronic_permittivity_tensor": [[3.41, 0, 0], [0, 3.41, 0], [0, 0, 3.29]], "born_charges_e": [{"site": "Ni", "mean": 2.34, "tensor": [[2.01, -0.09, 0], [0.09, 2.01, 0], [0, 0, 3.01]]}, {"site": "Ti1", "mean": 5.59, "tensor": [[5.45, -0.18, 0], [0.18, 5.45, 0], [0, 0, 5.85]]}, {"site": "Ti2", "mean": 5.93, "tensor": [[6.25, 0.17, 0], [-0.17, 6.25, 0], [0, 0, 5.3]]}, {"site": "P", "mean": 4.66, "tensor": [[4.96, -0.38, -0.01], [-0.36, 5.06, -0.32], [1.18, 0.3, 3.97]]}, {"site": "O1", "mean": -2.11, "tensor": [[-1.57, 0.73, 0.73], [0.74, -2.4, -1.26], [0.5, -1.2, -2.35]]}, {"site": "O2", "mean": -2.26, "tensor": [[-1.54, 1.01, -0.93], [0.83, -2.75, 1.52], [-0.88, 1.39, -2.48]]}, {"site": "O3", "mean": -2.24, "tensor": [[-2.1, 1.29, -0.2], [1.2, -2.7, 0.3], [-0.38, 0.64, -1.91]]}, {"site": "O4", "mean": -2.29, "tensor": [[-1.56, 0.99, 0.26], [1.19, -3.86, -0.83], [0.61, -1.19, -1.46]]}], "infrared_active_frequencies_cm-1": [102, 144, 148, 161, 188, 192, 216, 226, 262, 263, 287, 293, 326, 349, 361, 370, 377, 435, 438, 478, 537, 557, 576, 588, 630, 668, 939, 966, 993, 1046, 1067, 1097, 1147, 1268], "permittivity_that_each_adds": [0.04, 0.03, 0.04, 0.0, 0.03, 0.28, 0.28, 0.02, 0.02, 0.54, 0.31, 0.39, 1.74, 1.14, 1.52, 0.31, 0.03, 0.03, 0.02, 0.02, 0.01, 0.02, 0.03, 0.05, 0.1, 0.01, 0.54, 0.1, 0.17, 0.2, 0.05, 0.12, 0.05, 0.02], "other_optical_frequencies_cm-1": [92, 95, 149, 151, 184, 199, 210, 216, 260, 265, 275, 291, 316, 355, 369, 377, 442, 445, 450, 455, 535, 556, 596, 601, 651, 690, 939, 966, 1004, 1052, 1074, 1080, 1096, 1219], "highest_polar_longitudinal_frequency_cm-1": 1297}, "ground_state": {"method": "r²SCAN+U", "program": "dft", "energy_above_hull_meV_per_atom": 2, "magnetic_order": "ferromagnetic", "kind_of_order_is_decided_in_this_method": false}, "notes_on_the_results": {"notes": ["Of the 8.25 that the ions add to the mean permittivity, 1.74 comes from the vibration at 326 cm⁻¹ (kinetic energy 59% O and 39% Ti), 1.52 from that at 361 cm⁻¹ (74% O and 23% Ti) and 1.14 from that at 349 cm⁻¹ (65% O and 29% Ti). The lowest vibration that adds 0.1 or more is at 192 cm⁻¹ (49% O, 37% Ti and 11% P), and adds 0.28. The polar vibrations' mean frequency, weighted by what each adds and taken over inverse squares, is 330 cm⁻¹. That leaves out those under 148 cm⁻¹, which together add only 0.07.", "The lowest optical vibration's kinetic energy is 100% O, and the highest one's 67% O and 33% P.", "The structure's symmetry forbids piezoelectricity.", "For comparison, the crystal was relaxed again and calculated wholly in PBEsol, with a U of 6.2 eV on Ni. Its volume there is 0.1% larger. Its gap on the k-mesh is then 2.68 eV. That gives a mean electronic permittivity of 3.97 and a static one of 13.1, with the lowest vibration at 91 cm⁻¹. That relaxation, and any run in PBEsol with phonons or Berry phases, count in this record's times, but not in its values.", "The remaining notes are on the crystal's structure and ground state.", "The magnetic order is undecided, since the lowest states are too close to rank with confidence. The spins lie 8.4 Å or more apart and hardly couple, so they would be paramagnetic at all but the lowest temperatures."]}, "run_times": {"this_property": ["r²SCAN+U finite-difference Γ-point phonons with their ground state (35 atoms, 3×3×3 k-mesh, spin-polarised): 14 min on 16 vCPUs (Intel Xeon).", "r²SCAN+U single point with Berry-phase polarisation, 36 runs (35 atoms, 3×3×3 k-mesh, spin-polarised): 7 to 58 s each on 16 vCPUs, summing to 22 min.", "HSE06 single point (35 atoms, 9 k-points, spin-polarised): 31 s on 16 vCPUs (Intel Xeon).", "HSE06 DFPT permittivity and Born charges with their ground state (35 atoms, 9 k-points, further k-points of its own for the field's response, spin-polarised): 4.2 min on 32 vCPUs (Intel Xeon).", "PBEsol+U single point (35 atoms, 3×3×3 k-mesh, spin-polarised): 17 s on 4 vCPUs (AMD EPYC).", "PBEsol+U single point (35 atoms, 98 k-points, spin-polarised): 12 s on 16 vCPUs (AMD EPYC).", "PBEsol+U relaxation (35 atoms, 3×3×3 k-mesh, spin-polarised, 6 steps): 15 s on 16 vCPUs (AMD EPYC).", "PBEsol+U single point with band energies, 2 runs (35 atoms, 98 k-points, spin-polarised): 14 s (bands at 3 k-points) and 28 s (bands at 43 k-points) on 16 vCPUs (AMD EPYC).", "PBEsol+U DFPT Γ-point phonons, permittivity and Born charges with their ground state (35 atoms, 50 k-points, further k-points of its own for the field's response, spin-polarised): 7.7 min on 16 vCPUs (Intel Xeon).", "Together these used 14 vCPU-hours."]}}